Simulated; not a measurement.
{"formula": "NiIrAs", "space_group": "P4/nmm", "property": "relaxed structure and formation energy", "method": {"name": "r²SCAN", "program": "our DFT code", "known_error": "On compounds other than oxides and halides in our tests, it missed measured formation enthalpies by 0.06 eV per atom and volumes by 1.6% on average. Its competing phases and elements may have used any of our builds. Put on one zero, their energies agreed within 0.13 meV per atom in nine of ten, but about one magnetic run in fifty ended in another state."}, "notes": ["A learned potential took the relaxation's first steps, and DFT finished it. No distortion of lower symmetry was looked for, except any that an order of spins or orbitals brings, so the crystal may be unstable against one.", "The values with spin–orbit coupling rest on a further run, with no atom moved. All the others leave it out. In our tests on six compounds, our DFT code and VASP differed by 0.01 eV per atom on average in the coupling's effect on the formation energy.", "The hull is built from a list of measured and predicted phases of these elements, in the same method. Most of those were relaxed by a learned potential and then loosely by DFT, which in a few left the potential's cell as it was.", "In our tests the cohesive energies of 22 transition metals missed by 0.4 eV per atom on average, and a compound carries its elements' errors in proportion.", "The states at the Fermi level are averaged over about 0.1 eV.", "The formation energy is relative to ferromagnetic fcc Ni, fcc Ir and black As (not its usual form).", "Our list of phases has no other structure of this formula, so none was compared."], "structure": {"origin_choice": 2, "cell": {"a": 3.624, "c": 6.062}, "sites": [["Ni", "2a", 0.75, 0.25, 0], ["Ir", "2c", 0.25, 0.25, 0.3622], ["As", "2c", 0.25, 0.25, 0.7507]], "relaxed_in": "r²SCAN", "before_relaxation": {"source": "a guess, made by putting other elements into a known structure and scaling its cell", "space_group": "P4/nmm", "origin_choice": 2, "cell": {"a": 3.61, "c": 6.262}, "sites": [["Ni", "2a", 0.75, 0.25, 0], ["Ir", "2c", 0.25, 0.25, 0.3604], ["As", "2c", 0.25, 0.25, 0.7508]]}}, "values": {"formation_energy_eV_per_atom": -0.096, "energy_above_hull_meV_per_atom": 189, "cohesive_energy_eV_per_atom": 4.98, "band_gap_eV": 0.0, "states_at_fermi_level_per_eV_per_atom": 0.11, "unenhanced_sommerfeld_coefficient_mJ_per_K2_per_mol_of_atoms": 0.27, "density_g_per_cm3": 13.59, "volume_Å3_per_atom": 13.27, "magnetic_order": "none", "formation_energy_with_spin_orbit_eV_per_atom": -0.074, "band_gap_with_spin_orbit_eV": 0.0, "states_at_fermi_level_with_spin_orbit_per_eV_per_atom": 0.12, "dimensions_of_bonding": 3, "is_polar": false, "nearest_neighbours_Å": {"Ir–As": 2.35, "Ni–As": 2.36}, "neighbours": {"Ni": "4 As at 2.36 Å, 4 Ni at 2.56 Å and 4 Ir at 2.85 Å [NiAs₄ tetrahedron, angles 100 to 114°]", "Ir": "5 As (1 at 2.35 and 4 at 2.65 Å), 4 Ni at 2.85 Å and 4 Ir at 3.06 Å", "As": "5 Ir (1 at 2.35 and 4 at 2.65 Å) and 4 Ni at 2.36 Å"}, "lowest_mixture_of_other_formulas": [{"formula": "IrAs2", "space_group": "P2_1/c", "share_of_atoms": 0.5, "formation_energy_eV_per_atom": -0.555, "structure_is_from": "the Materials Project"}, {"formula": "NiIr", "space_group": "I4_1/amd", "share_of_atoms": 0.333, "formation_energy_eV_per_atom": -0.021, "structure_is_from": "Alexandria"}, {"formula": "Ni", "share_of_atoms": 0.167}], "energy_above_that_mixture_meV_per_atom": 189}, "notes_on_the_results": {"notes": ["Through its 4 As, Ni shares edges with 4 Ni and 4 Ir, and corners with 4 Ni (Ni–As–Ni 100°) and 12 Ir. Through its 5 As, Ir shares edges with 4 Ni and 8 Ir, and corners with 12 Ni and 4 Ir (Ir–As–Ir 150°).", "No lower state came from starting with parallel spins.", "Its electrons could fill whole bands, but these overlap the next by at least 1.45 eV."]}, "run_times": {"relaxation_and_ground_state": ["The learned potential PET-OMat, first guess at the structure, which DFT may not use (6 atoms): 9 s on 4 vCPUs (Intel Xeon).", "Our DFT code, r²SCAN single point, 5 runs (6 atoms): from 6 s (384 k-points, light settings) to 13 s (1,152 k-points) on 4 vCPUs (AMD EPYC), summing to 47 s.", "Our DFT code, r²SCAN relaxation (6 atoms, 486 k-points, 6 steps): 15 s on 4 vCPUs (AMD EPYC).", "Our DFT code, r²SCAN single point with band energies (6 atoms, 576 k-points, bands at 260 k-points): 14 s on 4 vCPUs (AMD EPYC).", "Our DFT code, r²SCAN single point with density of states (6 atoms, 216 k-points, 1,728-point k-mesh for the density of states): 13 s on 4 vCPUs (AMD EPYC).", "Our DFT code, r²SCAN+SOC single point with density of states (6 atoms, 216 k-points, 1,728-point k-mesh for the density of states): 13 s on 16 vCPUs (AMD EPYC).", "Together these used 10 vCPU-minutes."]}}